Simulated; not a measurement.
{"formula": "Cs2MgSnS4", "space_group": "I-4", "property": "Mössbauer parameters", "of": {"nucleus": "119Sn"}, "method": {"name": "r²SCAN+rVV10", "program": "dft", "known_error": "In our tests its isomer shifts missed 27 measured ones by 0.12 mm/s on average, and its splittings were typically a quarter off, and too large for tin(II)."}, "notes": ["The parameters are for atoms at rest. Velocities are for the γ ray of 23.87 keV. The splitting has the sign of eQVzz, for the excited level's tabulated quadrupole moment Q of −132 mb (Stone, IAEA, INDC(NDS)-0833, 2021).", "The isomer shift is against CaSnO₃ or SnO₂, from the density at the nucleus by a straight line that is fitted to the measured shifts of 27 sites. How well it ranks similar crystals hasn't been tested.", "Spin–orbit coupling is left out, which can move the gradients at and beside Sn. In our tests it moved some heavy elements' by next to nothing, and Bi's in Bi₂Se₃ by over half.", "The remaining notes are on the crystal's structure and ground state.", "The gap in r²SCAN+rVV10 is typically 20 to 30% too narrow, by our tests."], "values": {"sites": {"Sn": {"isomer_shift_mm_per_s": 1.27, "quadrupole_splitting_mm_per_s": -0.46, "Vzz_1e21_V_per_m2": 5.61, "asymmetry": 0, "Vzz_axis": "along c"}}}, "structure": {"cell": {"a": 7.541, "c": 8.73}, "sites": [["Cs", "2a", 0, 0, 0], ["Cs", "2c", 0, 0.5, 0.25], ["Mg", "2b", 0, 0, 0.5], ["Sn", "2d", 0, 0.5, 0.75], ["S", "8g", 0.1397, 0.2614, 0.613]], "relaxed_in": "r²SCAN+rVV10", "starting_structure": "a calculated one from the Alexandria database"}, "ground_state": {"method": "r²SCAN+rVV10", "program": "dft", "energy_above_hull_meV_per_atom": 36, "magnetic_order": "none"}, "notes_on_the_results": {"notes": ["By Löwdin's projections, Sn's valence shell holds 1.14 s and 1.97 p electrons, of which the p orbital along the axis of Vzz holds 0.65 electrons, and the two across it 0.66 each on average. These counts move charge from anions to cations, so they compare only between sites with like neighbours, and to about 0.03 electron. In our tests an imbalance of under 0.2 electron followed the gradient poorly. In a few test crystals an s electron was worth about +3.6 mm/s of shift, and a p electron −0.4."]}, "run_times": {"this_property": ["r²SCAN+rVV10 single point with electric field gradients (8 atoms, 192 k-points): 21 s on 4 vCPUs (Intel Xeon).", "r²SCAN+rVV10 single point (8 atoms, 192 k-points): 32 s on 4 vCPUs (Intel Xeon).", "Together these used 3.5 vCPU-minutes."]}}